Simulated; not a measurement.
{"formula": "BaLaMgTaO6", "space_group": "F-43m", "property": "Seebeck coefficient against doping and temperature", "of": {"carriers": "electrons"}, "method": {"name": "Boltzmann equation at a constant relaxation time, on r²SCAN's bands with spin–orbit coupling", "program": "The DFT code and BoltzTraP2 26.3.1", "known_error": "In our only tests with gaps over 1 eV in r²SCAN, on three oxides and TiCoSb, whose gaps reach 2.2 eV, it fell short of all 14 measured coefficients, typically by a third."}, "notes": ["BoltzTraP2 interpolated the bands from 59 k-points that symmetry leaves distinct, and misses further points near the edges by about 1 meV.", "Each mass is that of one parabolic band with as many electrons and the same conductivity or Seebeck coefficient.", "While one sign of carrier conducts, the coefficient depends on how the relaxation time changes with energy, and not on its length. The second set of values has scattering in proportion to the density of states, which in doped crystals missed measurements by more, nearly always falling short, and sometimes had the wrong sign.", "Doping only moves the Fermi level in the static crystal's bands, which is crude at 10²¹ per cm³. Phonon drag and polarons are left out, and whether the crystal can be so doped or so heated isn't calculated.", "The remaining notes are on the crystal's structure and ground state.", "In a wide-gap oxide of Ti, V, Nb, Ta, Mo or W, the gap in r²SCAN is typically 0 to 15% below the measured edge of absorption, by our tests."], "caution": "Some of these results are doubtful; see the notes after them.", "structure": {"cell": {"a": 8.049}, "sites": [["Ba", "4a", 0, 0, 0], ["La", "4b", 0.5, 0.5, 0.5], ["Mg", "4c", 0.25, 0.25, 0.25], ["Ta", "4d", 0.75, 0.75, 0.75], ["O", "24g", 0.5044, 0.25, 0.25]], "relaxed_in": "r²SCAN", "starting_structure": "a calculated one from the Materials Project"}, "values": {"net_doping_per_cm3": [1e+18, 1e+19, 1e+20, 1e+21], "seebeck_coefficient_microvolt_per_K": {"300 K": [-827, -628, -430, -235], "600 K": [-894, -696, -498, -299], "900 K": [-925, -727, -529, -330]}, "seebeck_coefficient_with_scattering_by_density_of_states_microvolt_per_K": {"300 K": [-771, -573, -374, -179], "600 K": [-876, -678, -480, -283], "900 K": [-936, -745, -548, -352]}, "conductivity_over_relaxation_time_1e18_per_ohm_m_s": {"300 K": [0.0008, 0.008, 0.079, 0.71], "600 K": [0.00034, 0.0034, 0.034, 0.33], "900 K": [0.00022, 0.0022, 0.022, 0.22]}, "fermi_level_above_the_conduction_band_bottom_eV": {"300 K": [-0.21, -0.15, -0.09, -0.03], "600 K": [-0.47, -0.35, -0.23, -0.11], "900 K": [-0.75, -0.57, -0.39, -0.21]}, "conductivity_mass_in_electron_masses": {"300 K": [35, 35, 36, 40], "600 K": [82, 82, 82, 86], "900 K": [130, 130, 130, 130]}, "seebeck_mass_in_electron_masses": {"300 K": [13, 13, 13, 13], "600 K": [11, 11, 11, 11], "900 K": [9.4, 9.4, 9.5, 9.3]}, "highest_power_factor_over_relaxation_time_1e10_W_per_m_K2_s": {"300 K": 3.9, "600 K": 2.9, "900 K": 2.4}, "doping_at_that_power_factor_per_cm3": {"300 K": 1e+21, "600 K": 1e+21, "900 K": 1e+21}, "seebeck_coefficient_at_that_power_factor_microvolt_per_K": {"300 K": -235, "600 K": -299, "900 K": -330}, "gap_of_these_bands_eV": 3.67}, "ground_state": {"method": "r²SCAN", "program": "dft", "energy_above_hull_meV_per_atom": 58, "magnetic_order": "none"}, "notes_on_the_results": {"notes": ["The electrons are so heavy that they may hop rather than move in bands, which the calculation assumes.", "The bands have a gap of 3.67 eV, against a gap of 3.69 eV without spin–orbit coupling. r²SCAN puts empty f bands too low and filled ones too high, so these results would be unreliable if the narrow f bands of La lay near a band edge, which this calculation doesn't tell.", "Within 0.3 eV of their bottom, the conduction bands have minima at X (3 valleys), at X (one valley, in one spin–orbit branch, 0.08 eV higher), at X (3 valleys, in one spin–orbit branch, 0.08 eV higher), at W (one valley, in one spin–orbit branch, 0.10 eV higher) and further off at other points. Valleys with a barrier of under 15 meV between them count as one. Where the coupling parts the spins, a valley that is named for a point may lie beside it.", "The highest power factor is sought among the dopings of 10¹⁷ to 10²¹ per cm³ that give the coefficient the carriers' own sign, and leave the Fermi level within 0.5 eV of the gap. At 300, 600 and 900 K it is still rising at one of those limits."]}, "run_times": {"this_property": ["r²SCAN+SOC single point with band energies (10 atoms, 4×4×4 k-mesh, bands at 20 k-points): 28 s on 4 vCPUs (Intel Xeon).", "r²SCAN+SOC single point with band energies (10 atoms, 4×4×4 k-mesh, bands at 71 k-points): 29 s on 16 vCPUs (Intel Xeon).", "BoltzTraP2, band interpolation and Boltzmann transport (10 atoms, 34 bands, 59 irreducible k-points): 14 s on 4 vCPUs (AMD EPYC).", "BoltzTraP2, band interpolation and search for valleys (10 atoms, 34 bands, 59 irreducible k-points): 6 s on 4 vCPUs (AMD EPYC).", "Together these used 11 vCPU-minutes."]}}